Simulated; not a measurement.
{"formula": "Fe2CoSi", "space_group": "Immm", "property": "optical response and colour of a metal", "method": {"name": "r²SCAN", "program": "dft", "known_error": "In our tests on 21 metals, its reflectance near 633 nm missed the measured one by 4 percentage points in the median, but by 19 to 28 in copper, TiN and AuAl₂, and in an earlier test by 38 in VN."}, "notes": ["The spectrum is that of independent particles, without local fields or spin–orbit coupling. The free electrons' damping isn't calculated, but taken as 0.1 eV. The transitions between bands are smeared by 0.1 eV, and their lifetimes, which would smooth peaks and dips, are left out.", "A reflectance is a flat surface's at normal incidence, and the colour is that of its mirror reflection in daylight. They and ε are means over polarisations. The film is free-standing and has that mean ε, and the sunlight is AM1.5G. The sphere is far smaller than the wavelength, and a value for a range is a mean over photon energy.", "These are the figures of the magnetic order that is given, and can change much with that order. The plasma energy and colour can be far off if the moments are false.", "The lowest plasmon is taken as the first energy at which ε₁ rises through zero with an ε₂ under 2, or under 5 if that zero is sharp. The strongest peak of energy loss can lie far higher. Over 8 eV ε₁ often grazes zero, so the plasmon can be many eV wide, and another zero could have counted. Its energy hasn't been tested against measurement.", "The remaining notes are on the crystal's structure and ground state.", "r²SCAN puts the magnetic metals Cr, Fe and Co too low in energy beside many of their compounds, so one that has been made can seem unstable, most of all where that element is among its competing phases.", "r²SCAN can give a metal moments that are too large, or that the real one lacks, and can choose the wrong order."], "caution": "The crystal's structure or ground state is in some doubt; see the notes after the results.", "structure": {"cell": {"a": 2.896, "b": 3.879, "c": 7.921}, "sites": [["Fe", "4i", 0, 0, 0.2469], ["Co", "2b", 0, 0.5, 0.5], ["Si", "2d", 0.5, 0, 0.5]], "relaxed_in": "r²SCAN", "starting_structure": "a calculated one from the Alexandria database"}, "values": {"unscreened_plasma_energy_of_free_electrons_eV": 5.61, "least_unscreened_plasma_energy_over_polarisations_eV": 5.35, "polarisation_of_plasmon_and_onset": "along b", "lowest_plasmon_eV": 20.42, "interband_onset_eV": null, "reflectance_percent": {"450 nm": 48, "550 nm": 51, "633 nm": 51, "650 nm": 52}, "permittivity_at_633_nm": {"ε1": 0.32, "ε2": 17}, "interband_ε2": {"0.5 eV": 44, "0.75 eV": 27, "1 eV": 24, "1.25 eV": 21, "1.5 eV": 19, "2 eV": 17, "3 eV": 15, "5 eV": 7.5}, "colour_CIELAB": {"L*": 76, "a*": 0, "b*": 2, "C*": 2}, "sunlight_absorbed_by_an_opaque_piece_percent": 41, "daylight_through_a_10_nm_film_percent": 26, "width_of_hyperbolic_range_eV": 0.0, "absorption_of_a_small_sphere_in_water_um2_per_um3": {"400 to 700 nm": 16, "700 to 1350 nm": 6.4}, "mean_interband_ε2_from_800_to_2500_nm": 25}, "ground_state": {"method": "r²SCAN", "program": "dft", "energy_above_hull_meV_per_atom": 78, "magnetic_order": "ferromagnetic"}, "notes_on_the_results": {"notes": ["The free electrons' plasma energy is 5.61 eV (5.4 along a, 6.0 along b and 5.4 along c). The plasmon is given for light polarised along b, where the crystal conducts best. That polarisation's ε₁ first rises through zero at 1.86 eV, but with an ε₂ of 15 that is too damped to count as a plasmon. The lowest zero that is sharp, or has little loss, is the plasmon at 20.42 eV.", "For light polarised along b, the ε₂ of the transitions between bands is already over 1 at 0.3 eV, the lowest energy that is looked at, so no onset is given. A clear window, in which it stays under 1 just above the plasmon, is looked for only where the plasmon lies under 5 eV.", "At 633 nm, by axis, ε is −1.4 + 17i along a, 1.0 + 16i along b and 1.3 + 19i along c. Depending on the polarisation, it reflects 53% along a, 49% along b and 52% along c, a contrast of 4 points.", "The absorption of a small sphere of it in water has no strong, clear peak between 0.5 and 5 eV, but rises to 58 μm² per μm³ by 5 eV. The sphere's plasmon needs ε₁ near −3.5 and a small ε₂.", "From 1.28 eV to 4.08 eV, ε₁ is negative for one polarisation and positive for another, and that is the widest of several such stretches. But to count as hyperbolic it has to be larger in size than ε₂ in both, and no such range is 0.05 eV wide. Within that stretch it comes nearest at 1.44 eV, where ε is −6.5 + 20i along a, −9.7 + 19i along b and 2.7 + 22i along c.", "The remaining notes are on the crystal's structure and ground state.", "Another structure of this formula, one from the Materials Project in space group F-43m, lies 65 meV per atom below the crystal."]}, "run_times": {"this_property": ["r²SCAN single point with independent-particle optics (4 atoms, 5,488 k-points, 62 bands, k·p interpolation between the k-points, spin-polarised): 2.0 min on 16 vCPUs (Intel Xeon)."]}}